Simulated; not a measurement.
{"formula": "ScF3", "space_group": "Pm-3m", "property": "effective masses", "method": {"name": "r²SCAN without spin–orbit coupling or phonons, as the bare bands' conductivity masses, averaged over each edge's carriers at 300 K", "program": "The DFT code and BoltzTraP2 26.3.1", "known_error": "We have no test on bands as narrow as its holes', whose masses depend strongly on the functional, and whose real carriers often hop as small polarons, while in our tests the electrons' masses of 12 semiconductors were 8% off HSE06's."}, "notes": ["The distance to the next band is the least at one k-point, among the states within 0.1 eV of the edge.", "The remaining notes are on the crystal's structure and ground state.", "The gap of a halide in r²SCAN is typically 25 to 35% too narrow, by our tests."], "structure": {"cell": {"a": 4.03}, "sites": [["Sc", "1a", 0, 0, 0], ["F", "3d", 0.5, 0, 0]], "relaxed_in": "r²SCAN", "starting_structure": "a calculated one from the Materials Project"}, "values": {"electron_mass_mₑ": 1.8, "electron_density_of_states_mass_mₑ": 7.5, "effective_density_of_conduction_states_at_300_K_per_cm3": 5.1e+20, "conduction_bottom_at": "Γ", "distance_to_the_next_conduction_band_eV": 0.0, "hole_mass_mₑ": 4.1, "hole_density_of_states_mass_mₑ": 17, "effective_density_of_valence_states_at_300_K_per_cm3": 1.8e+21, "valence_top_at": "R", "distance_to_the_next_valence_band_eV": 0.0}, "ground_state": {"method": "r²SCAN", "program": "dft", "energy_above_hull_meV_per_atom": 0, "magnetic_order": "none"}, "notes_on_the_results": {"notes": ["Three bands meet at the conduction bottom.", "Three bands meet at the valence top.", "The remaining notes are on the crystal's structure and ground state.", "The crystal's relaxation began in space group R32 with 4 atoms in the primitive cell, and ended within 0.03 Å of the higher symmetry of space group Pm-3m."]}, "run_times": {"this_property": ["r²SCAN single point with band energies, 7 runs (4 atoms, 128 k-points): from 3 s (bands at 44 k-points) to 7 s (bands at 241 k-points) on 4 vCPUs (AMD EPYC), summing to 35 s.", "BoltzTraP2, band interpolation and Boltzmann transport (4 atoms, 6 bands, 536 irreducible k-points): 26 s on 4 vCPUs (AMD EPYC).", "Together these used 4.1 vCPU-minutes."]}}